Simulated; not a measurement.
{"formula": "Rb3La2YTe6", "space_group": "C2/m", "property": "electric field gradients and quadrupole couplings", "method": {"name": "r²SCAN+rVV10", "program": "dft", "known_error": "In our tests on 74 crystals, 83 quadrupole couplings of various elements lay typically 10% from the measured ones, and within 25% four times in five, though small ones can be far off."}, "notes": ["The gradients are for atoms at rest. Vzz is the tensor's principal value of largest size. A coupling is the size of eQVzz/h, for the isotope's tabulated quadrupole moment Q (Stone, IAEA, INDC(NDS)-0833, 2021). A site's number counts its element's sites in the structure's order.", "Spin–orbit coupling is left out, which can move the gradients at and beside Te. In our tests it moved some heavy elements' by next to nothing, and Bi's in Bi₂Se₃ by over half.", "The remaining notes are on the crystal's structure and ground state.", "The gap in r²SCAN+rVV10 is typically 20 to 30% too narrow, by our tests.", "With spin–orbit coupling a gap in r²SCAN+rVV10 is usually too narrow, so it needn't be nearer the real one than the gap without."], "values": {"sites": {"Rb1": {"Vzz_1e21_V_per_m2": -3.01, "asymmetry": 0.18, "isotope": "87Rb", "quadrupole_coupling_size_MHz": 9.71, "highest_NQR_line_MHz": 4.88}, "Rb2": {"Vzz_1e21_V_per_m2": -2.88, "asymmetry": 0.04, "isotope": "87Rb", "quadrupole_coupling_size_MHz": 9.28, "highest_NQR_line_MHz": 4.64}, "La": {"Vzz_1e21_V_per_m2": 2.1, "asymmetry": 0.03, "Vzz_axis": "at 57° to its shortest bond (to Te)", "isotope": "139La", "quadrupole_coupling_size_MHz": 10.5, "highest_NQR_line_MHz": 2.24}, "Y": {"Vzz_1e21_V_per_m2": 0.141, "asymmetry": 0.65}, "Te1": {"Vzz_1e21_V_per_m2": 3.76, "asymmetry": 0.16}, "Te2": {"Vzz_1e21_V_per_m2": 3.64, "asymmetry": 0.14}}}, "structure": {"cell": {"a": 8.033, "b": 13.914, "c": 8.842, "beta": 107.65}, "sites": [["Rb", "2a", 0, 0, 0], ["Rb", "4g", 0, 0.3301, 0], ["La", "4h", 0, 0.1663, 0.5], ["Y", "2d", 0, 0.5, 0.5], ["Te", "4i", 0.2472, 0, 0.7082], ["Te", "8j", 0.2301, 0.3387, 0.7068]], "relaxed_in": "r²SCAN+rVV10", "starting_structure": "a calculated one from the Alexandria database"}, "ground_state": {"method": "r²SCAN+rVV10", "program": "dft", "energy_above_hull_meV_per_atom": 4, "magnetic_order": "none"}, "run_times": {"this_property": ["r²SCAN+rVV10 single point with electric field gradients (12 atoms, 100 k-points): 15 s on 16 vCPUs (Intel Xeon)."]}}